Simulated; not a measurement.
{"material": "amorphous Y₀.₈Al₀.₂O₁.₅ on Ge", "family": "amorphous insulators on silicon, germanium and other cubic channels", "design": {"channel": "Ge", "host": "Y", "guest": "Al", "share": 0.2, "nitrogen": 0}, "what": "one periodic stack of amorphous Y₀.₈Al₀.₂O₁.₅ and Ge(001), with two interfaces", "formula": "Al10Y40Ge88O91", "method": "A stack is periodic, with two abrupt interfaces on Ge(001), and has no native oxide, interlayer, hydrogen or fixed charge. The insulator has just enough extra anions to take the electrons of the faces' cut bonds. The insulator was melted and quenched between the faces by the learned potential PET-MAD, with every mass set to 25 u, under restraints that keep the channel whole, its back bonds free of anions, the anions apart and the film unpolarised. Then r²SCAN relaxed it for up to about eight steps at one k-point, with the channel's inner planes held, and lined up the two sides by the potentials at their atoms. The insulator's edges are medians over 6 cells of the glass alone, which PET-MAD quenched and r²SCAN relaxed. They are from PBE0 with 1/ε∞ of exact exchange, in one snapshot of PET-MAD's zero-point and 300 K vibrations. The channel's edges are HSE06's at r²SCAN's lattice, with the valence edge raised as spin–orbit coupling raises r²SCAN's. The code is our DFT code, but for the channel's lattice and spin–orbit shift and the glass's ε∞, which are VASP's.", "check_against_measurements": {"summary": "This method failed its check, against internal photoemission from one group on 12 channels and photoemission from seven groups on silicon. Between channels, a change in the insulator's conduction edge over the channel's valence edge was 0.68 eV off (root mean square), where 0.5 was allowed and predicting no change gives 0.70. A change of insulator was 0.69 eV off for electrons, against 0.64, and 0.87 for holes, against 0.92. Without silica, both were about twice as far off as predicting no change. Against internal photoemission, the conduction edges of insulators other than silica lay 0.5 eV too low on silicon, on average, and 0.5 eV too high on germanium. Barriers for holes were 0.7 eV too high on average, and Al₂O₃'s and HfO₂'s on silicon 0.9 to 2.3 eV too high. Nine of the alloy channels weren't compared, SiGe among them. The channel's gap, which the barrier for electrons subtracts, is unchecked, as are the density, the permittivity and the bonds.", "properties": {}}, "caveats": ["The potential feels no long-range field, and it sets where the ions near the interface end up, and so the interface's dipole. Melting eight pairs again in r²SCAN moved their mean barriers by up to 0.7 eV, and the standard errors leave that out.", "A stack has a gap if r²SCAN gives it over 0.3 eV at its one k-point. The others are averaged in, and the mean is unsound if they are the majority.", "By our own rule, a cell is partly crystallised if its cations' strongest Bragg peak is over half a perfect crystal's. Glassy ones have 0.15 to 0.4 of it, and some lie between.", "The hybrid's gaps of these glasses can miss those of real films by about 2 eV either way. Silica's is 9.9 eV against a measured 8.9 (Afanas'ev and Stesmans, 2000)."], "this_stack": {"electron_barrier_ev": 2.738, "hole_barrier_ev": 2.74, "r2scan_gap_at_one_k_point_ev": 0.89}, "mean_of_all_stacks": {"electron_barrier_ev": 2.698, "hole_barrier_ev": 2.779, "percent_with_a_gap": 90.0}, "partly_crystallised": false, "strongest_bragg_peak_of_the_cations": 0.318, "mean_atom_of_the_channel_faces": {"bonds_to_insulator_anions": 2.062, "bonds_to_insulator_cations": 0.062, "bonds_along_the_face": 0.0, "share_with_under_four_bonds": 0.0}, "largest_force_left_ev_angstrom": 0.115, "quench_ps": 13.8, "structure_from_learned_potential": {"lattice_angstrom": [[11.361, 0.0, 0.0], [0.0, 11.361, 0.0], [0.0, 0.0, 31.732]], "sites_fractional": [["Ge", 0.0489, 0.0266, 0.4554], ["Ge", 0.2356, 0.262, 0.4525], ["Ge", 0.9888, 0.4967, 0.4358], ["Ge", 0.284, 0.7747, 0.4454], ["Ge", 0.4976, 0.9831, 0.4524], ["Ge", 0.7978, 0.274, 0.4557], ["Ge", 0.536, 0.5192, 0.4446], ["Ge", 0.7556, 0.7331, 0.4456], ["Ge", 0.1313, 0.3759, 0.3987], ["Ge", 0.3818, 0.1336, 0.4107], ["Ge", 0.1394, 0.8872, 0.4038], ["Ge", 0.3878, 0.628, 0.4025], ["Ge", 0.6441, 0.3683, 0.406], ["Ge", 0.8912, 0.1221, 0.4098], ["Ge", 0.633, 0.8765, 0.4053], ["Ge", 0.8758, 0.6313, 0.3948], ["Ge", 0.0006, 0.2481, 0.3585], ["Ge", 0.2605, 0.0119, 0.3594], ["Ge", 0.0106, 0.7607, 0.3581], ["Ge", 0.2569, 0.5056, 0.3581], ["Ge", 0.5054, 0.2511, 0.3619], ["Ge", 0.757, 0.0053, 0.3618], ["Ge", 0.5076, 0.7555, 0.3581], ["Ge", 0.7493, 0.4984, 0.3564], ["Ge", 0.125, 0.125, 0.3133], ["Ge", 0.375, 0.375, 0.3133], ["Ge", 0.125, 0.625, 0.3133], ["Ge", 0.375, 0.875, 0.3133], ["Ge", 0.625, 0.125, 0.3133], ["Ge", 0.875, 0.375, 0.3133], ["Ge", 0.625, 0.625, 0.3133], ["Ge", 0.875, 0.875, 0.3133], ["Ge", 0.0, 0.0, 0.2685], ["Ge", 0.25, 0.25, 0.2685], ["Ge", 0.0, 0.5, 0.2685], ["Ge", 0.25, 0.75, 0.2685], ["Ge", 0.5, 0.0, 0.2685], ["Ge", 0.75, 0.25, 0.2685], ["Ge", 0.5, 0.5, 0.2685], ["Ge", 0.75, 0.75, 0.2685], ["Ge", 0.125, 0.375, 0.2238], ["Ge", 0.375, 0.125, 0.2238], ["Ge", 0.125, 0.875, 0.2238], ["Ge", 0.375, 0.625, 0.2238], ["Ge", 0.625, 0.375, 0.2238], ["Ge", 0.875, 0.125, 0.2238], ["Ge", 0.625, 0.875, 0.2238], ["Ge", 0.875, 0.625, 0.2238], ["Ge", 0.0, 0.25, 0.179], ["Ge", 0.25, 0.0, 0.179], ["Ge", 0.0, 0.75, 0.179], ["Ge", 0.25, 0.5, 0.179], ["Ge", 0.5, 0.25, 0.179], ["Ge", 0.75, 0.0, 0.179], ["Ge", 0.5, 0.75, 0.179], ["Ge", 0.75, 0.5, 0.179], ["Ge", 0.125, 0.125, 0.1343], ["Ge", 0.375, 0.375, 0.1343], ["Ge", 0.125, 0.625, 0.1343], ["Ge", 0.375, 0.875, 0.1343], ["Ge", 0.625, 0.125, 0.1343], ["Ge", 0.875, 0.375, 0.1343], ["Ge", 0.625, 0.625, 0.1343], ["Ge", 0.875, 0.875, 0.1343], ["Ge", 0.9958, 0.0019, 0.0871], ["Ge", 0.2446, 0.2545, 0.0866], ["Ge", 0.0085, 0.4906, 0.0877], ["Ge", 0.2511, 0.747, 0.0893], ["Ge", 0.4923, 0.0061, 0.0906], ["Ge", 0.7551, 0.2477, 0.0883], ["Ge", 0.5029, 0.4977, 0.0881], ["Ge", 0.7523, 0.7477, 0.0885], ["Ge", 0.1119, 0.3558, 0.0353], ["Ge", 0.3753, 0.1345, 0.0426], ["Ge", 0.1253, 0.8735, 0.0453], ["Ge", 0.3712, 0.6155, 0.044], ["Ge", 0.6399, 0.3813, 0.0437], ["Ge", 0.8717, 0.1252, 0.0388], ["Ge", 0.6148, 0.8749, 0.0497], ["Ge", 0.8834, 0.6192, 0.0454], ["Ge", 0.9631, 0.24, 0.9757], ["Ge", 0.262, 0.9871, 0.0015], ["Ge", 0.0233, 0.7245, 0.0012], ["Ge", 0.2391, 0.5016, 0.9958], ["Ge", 0.5227, 0.2501, 0.9998], ["Ge", 0.7039, 0.0156, 0.0025], ["Ge", 0.484, 0.7602, 0.0042], ["Ge", 0.7816, 0.4879, 0.9959], ["O", 0.7779, 0.438, 0.5638], ["Al", 0.976, 0.1681, 0.8936], ["O", 0.7427, 0.329, 0.6881], ["O", 0.7176, 0.9202, 0.9591], ["Y", 0.5322, 0.9578, 0.6517], ["O", 0.9801, 0.7595, 0.9493], ["Y", 0.3632, 0.8419, 0.9192], ["O", 0.7013, 0.9911, 0.5916], ["O", 0.5165, 0.8757, 0.7759], ["Y", 0.377, 0.2052, 0.6294], ["O", 0.3819, 0.251, 0.8769], ["Y", 0.6657, 0.5705, 0.5357], ["O", 0.0441, 0.5743, 0.479], ["O", 0.6188, 0.5402, 0.6656], ["O", 0.9388, 0.8422, 0.5695], ["O", 0.5655, 0.0224, 0.4991], ["Al", 0.1824, 0.574, 0.5927], ["O", 0.5276, 0.5878, 0.7473], ["O", 0.8063, 0.8662, 0.8749], ["Y", 0.3286, 0.0619, 0.7339], ["O", 0.9324, 0.1535, 0.7189], ["Y", 0.0391, 0.1199, 0.7823], ["Y", 0.5538, 0.1526, 0.9046], ["O", 0.1224, 0.6093, 0.9825], ["O", 0.4582, 0.11, 0.686], ["Y", 0.4471, 0.2727, 0.8088], ["Y", 0.387, 0.4374, 0.5485], ["Y", 0.95, 0.7106, 0.6187], ["O", 0.3932, 0.6375, 0.6654], ["Y", 0.8908, 0.9276, 0.9349], ["O", 0.8266, 0.7557, 0.4944], ["O", 0.3697, 0.87, 0.9907], ["Y", 0.4402, 0.9551, 0.8328], ["Y", 0.2465, 0.5477, 0.8021], ["O", 0.7586, 0.6888, 0.5947], ["Y", 0.0127, 0.3795, 0.8364], ["O", 0.1474, 0.9609, 0.7475], ["Y", 0.743, 0.8396, 0.5536], ["O", 0.7106, 0.0798, 0.6714], ["O", 0.9157, 0.2704, 0.7897], ["O", 0.513, 0.3248, 0.6578], ["Y", 0.4383, 0.4754, 0.6936], ["O", 0.9108, 0.3848, 0.4684], ["O", 0.2764, 0.4917, 0.9416], ["O", 0.6211, 0.3119, 0.7803], ["O", 0.3611, 0.9052, 0.6915], ["Y", 0.0946, 0.5744, 0.7091], ["O", 0.4184, 0.024, 0.9028], ["O", 0.393, 0.8723, 0.4706], ["Y", 0.5812, 0.1321, 0.5551], ["Y", 0.0891, 0.3058, 0.629], ["Al", 0.9324, 0.9177, 0.8478], ["O", 0.9123, 0.5247, 0.8683], ["O", 0.1735, 0.1914, 0.7317], ["O", 0.6134, 0.0558, 0.8425], ["O", 0.2467, 0.9427, 0.857], ["O", 0.9981, 0.0126, 0.8848], ["Y", 0.0726, 0.9827, 0.5826], ["Al", 0.2532, 0.3201, 0.7202], ["O", 0.8957, 0.9363, 0.7027], ["Y", 0.609, 0.5213, 0.8065], ["O", 0.4957, 0.802, 0.8711], ["Y", 0.6972, 0.8936, 0.8006], ["O", 0.4278, 0.8262, 0.611], ["O", 0.2316, 0.7269, 0.4938], ["O", 0.3669, 0.102, 0.7976], ["O", 0.5967, 0.5288, 0.8806], ["Al", 0.7852, 0.0911, 0.6224], ["O", 0.2179, 0.726, 0.8923], ["O", 0.9383, 0.0872, 0.6254], ["O", 0.0924, 0.1948, 0.8477], ["O", 0.3994, 0.2913, 0.7396], ["O", 0.6121, 0.1288, 0.9776], ["O", 0.6575, 0.6147, 0.4615], ["Y", 0.2623, 0.7879, 0.6463], ["O", 0.1681, 0.484, 0.8589], ["O", 0.2643, 0.3427, 0.6653], ["O", 0.5466, 0.5078, 0.5832], ["O", 0.7054, 0.0801, 0.7561], ["O", 0.4132, 0.4633, 0.8243], ["O", 0.894, 0.6777, 0.6853], ["O", 0.175, 0.1294, 0.6281], ["Y", 0.7421, 0.1937, 0.8175], ["O", 0.4554, 0.274, 0.5686], ["Y", 0.8941, 0.6424, 0.8046], ["O", 0.0228, 0.7944, 0.8398], ["O", 0.7349, 0.5594, 0.9502], ["Y", 0.6665, 0.3938, 0.6262], ["O", 0.571, 0.742, 0.5455], ["O", 0.0399, 0.5082, 0.7811], ["O", 0.8647, 0.3709, 0.966], ["O", 0.7837, 0.5196, 0.7648], ["O", 0.8871, 0.1279, 0.9431], ["O", 0.8714, 0.268, 0.8724], ["O", 0.7626, 0.2343, 0.5082], ["Al", 0.9076, 0.7966, 0.7214], ["Y", 0.0998, 0.5911, 0.91], ["Y", 0.3719, 0.7946, 0.545], ["O", 0.4662, 0.0591, 0.5995], ["O", 0.318, 0.6187, 0.5723], ["Y", 0.0694, 0.4255, 0.5263], ["O", 0.499, 0.3135, 0.9499], ["O", 0.7926, 0.7768, 0.7572], ["O", 0.9795, 0.2959, 0.5646], ["O", 0.0503, 0.6037, 0.5635], ["Y", 0.7622, 0.4193, 0.8997], ["O", 0.2474, 0.4689, 0.7376], ["O", 0.2435, 0.3583, 0.4967], ["Al", 0.1611, 0.8078, 0.7555], ["O", 0.2131, 0.0037, 0.9498], ["O", 0.1345, 0.1518, 0.4716], ["O", 0.1321, 0.6268, 0.6412], ["O", 0.8886, 0.004, 0.8054], ["Y", 0.7063, 0.6361, 0.7131], ["O", 0.0319, 0.9535, 0.5031], ["O", 0.1977, 0.8459, 0.5693], ["Y", 0.2391, 0.1156, 0.8916], ["Y", 0.5962, 0.2249, 0.7138], ["Y", 0.0579, 0.039, 0.6811], ["Y", 0.6475, 0.7141, 0.8961], ["Y", 0.5456, 0.6749, 0.6212], ["O", 0.0796, 0.8769, 0.6445], ["O", 0.2363, 0.7504, 0.8011], ["O", 0.5081, 0.7255, 0.9512], ["Y", 0.0452, 0.7524, 0.5164], ["O", 0.7398, 0.2197, 0.5934], ["O", 0.0167, 0.4092, 0.6824], ["O", 0.0227, 0.7396, 0.7517], ["O", 0.7057, 0.6858, 0.8278], ["O", 0.5066, 0.48, 0.4967], ["Y", 0.8848, 0.3594, 0.7295], ["O", 0.1913, 0.4198, 0.5826], ["O", 0.2337, 0.7215, 0.7182], ["O", 0.5962, 0.7843, 0.6829], ["Al", 0.8272, 0.296, 0.5553], ["Y", 0.4414, 0.7588, 0.7266], ["Al", 0.1756, 0.81, 0.8483], ["O", 0.6321, 0.2963, 0.8669], ["Y", 0.4244, 0.4323, 0.8978], ["Al", 0.8075, 0.0588, 0.7153], ["O", 0.0708, 0.2427, 0.9322]]}, "structure_after_r2scan": {"lattice_angstrom": [[11.361, 0.0, 0.0], [0.0, 11.361, 0.0], [0.0, 0.0, 31.732]], "sites_fractional": [["Ge", 0.0366, 0.0233, 0.454], ["Ge", 0.2217, 0.2587, 0.4521], ["Ge", 0.9792, 0.4962, 0.4357], ["Ge", 0.2732, 0.774, 0.444], ["Ge", 0.4869, 0.9798, 0.4518], ["Ge", 0.7873, 0.2734, 0.4542], ["Ge", 0.5257, 0.5178, 0.4438], ["Ge", 0.7426, 0.7305, 0.4445], ["Ge", 0.1234, 0.3771, 0.3988], ["Ge", 0.3756, 0.1347, 0.4114], ["Ge", 0.1321, 0.8871, 0.4029], ["Ge", 0.3804, 0.6281, 0.4024], ["Ge", 0.6362, 0.3697, 0.4055], ["Ge", 0.8825, 0.122, 0.4094], ["Ge", 0.624, 0.8759, 0.4048], ["Ge", 0.8686, 0.6315, 0.3948], ["Ge", 0.997, 0.2459, 0.3582], ["Ge", 0.2578, 0.0104, 0.3592], ["Ge", 0.0069, 0.7577, 0.3575], ["Ge", 0.2533, 0.5029, 0.3576], ["Ge", 0.5018, 0.2489, 0.3609], ["Ge", 0.7527, 0.0022, 0.3608], ["Ge", 0.5035, 0.7523, 0.3574], ["Ge", 0.7461, 0.4964, 0.3559], ["Ge", 0.125, 0.125, 0.3133], ["Ge", 0.375, 0.375, 0.3133], ["Ge", 0.125, 0.625, 0.3133], ["Ge", 0.375, 0.875, 0.3133], ["Ge", 0.625, 0.125, 0.3133], ["Ge", 0.875, 0.375, 0.3133], ["Ge", 0.625, 0.625, 0.3133], ["Ge", 0.875, 0.875, 0.3133], ["Ge", 0.0, 0.0, 0.2685], ["Ge", 0.25, 0.25, 0.2685], ["Ge", 0.0, 0.5, 0.2685], ["Ge", 0.25, 0.75, 0.2685], ["Ge", 0.5, 0.0, 0.2685], ["Ge", 0.75, 0.25, 0.2685], ["Ge", 0.5, 0.5, 0.2685], ["Ge", 0.75, 0.75, 0.2685], ["Ge", 0.125, 0.375, 0.2238], ["Ge", 0.375, 0.125, 0.2238], ["Ge", 0.125, 0.875, 0.2238], ["Ge", 0.375, 0.625, 0.2238], ["Ge", 0.625, 0.375, 0.2238], ["Ge", 0.875, 0.125, 0.2238], ["Ge", 0.625, 0.875, 0.2238], ["Ge", 0.875, 0.625, 0.2238], ["Ge", 0.0, 0.25, 0.179], ["Ge", 0.25, 0.0, 0.179], ["Ge", 0.0, 0.75, 0.179], ["Ge", 0.25, 0.5, 0.179], ["Ge", 0.5, 0.25, 0.179], ["Ge", 0.75, 0.0, 0.179], ["Ge", 0.5, 0.75, 0.179], ["Ge", 0.75, 0.5, 0.179], ["Ge", 0.125, 0.125, 0.1343], ["Ge", 0.375, 0.375, 0.1343], ["Ge", 0.125, 0.625, 0.1343], ["Ge", 0.375, 0.875, 0.1343], ["Ge", 0.625, 0.125, 0.1343], ["Ge", 0.875, 0.375, 0.1343], ["Ge", 0.625, 0.625, 0.1343], ["Ge", 0.875, 0.875, 0.1343], ["Ge", 0.9942, 0.0027, 0.0883], ["Ge", 0.2432, 0.2546, 0.0871], ["Ge", 0.0071, 0.4908, 0.088], ["Ge", 0.2512, 0.7469, 0.0899], ["Ge", 0.4908, 0.0064, 0.0908], ["Ge", 0.7531, 0.2492, 0.0889], ["Ge", 0.503, 0.4981, 0.089], ["Ge", 0.7492, 0.7492, 0.089], ["Ge", 0.1087, 0.3529, 0.0358], ["Ge", 0.3711, 0.1329, 0.0423], ["Ge", 0.1219, 0.8734, 0.0469], ["Ge", 0.3751, 0.6183, 0.0446], ["Ge", 0.6349, 0.3787, 0.0438], ["Ge", 0.8681, 0.1246, 0.0399], ["Ge", 0.6115, 0.8752, 0.0495], ["Ge", 0.8759, 0.6164, 0.0459], ["Ge", 0.9508, 0.2345, 0.9753], ["Ge", 0.2538, 0.9863, 0.0023], ["Ge", 0.0207, 0.7213, 0.0046], ["Ge", 0.2397, 0.5, 0.0005], ["Ge", 0.5201, 0.2459, 0.9996], ["Ge", 0.7022, 0.0164, 0.0035], ["Ge", 0.4785, 0.766, 0.0035], ["Ge", 0.7744, 0.4838, 0.9959], ["O", 0.7536, 0.4339, 0.5636], ["Al", 0.9548, 0.1628, 0.8932], ["O", 0.7157, 0.3237, 0.6859], ["O", 0.7208, 0.9145, 0.9631], ["Y", 0.5017, 0.9543, 0.6509], ["O", 0.9816, 0.7487, 0.9516], ["Y", 0.3469, 0.8397, 0.9188], ["O", 0.6743, 0.9874, 0.5904], ["O", 0.4833, 0.8794, 0.7732], ["Y", 0.35, 0.2038, 0.6284], ["O", 0.3615, 0.246, 0.8783], ["Y", 0.6454, 0.5702, 0.536], ["O", 0.0276, 0.5723, 0.4802], ["O", 0.5903, 0.5356, 0.6642], ["O", 0.9138, 0.8407, 0.5685], ["O", 0.555, 0.0153, 0.4991], ["Al", 0.16, 0.57, 0.5927], ["O", 0.5022, 0.585, 0.7467], ["O", 0.7925, 0.8532, 0.8797], ["Y", 0.3031, 0.0572, 0.7347], ["O", 0.9045, 0.1499, 0.7185], ["Y", 0.0116, 0.1164, 0.7819], ["Y", 0.5337, 0.1471, 0.9033], ["O", 0.1245, 0.6088, 0.9889], ["O", 0.4287, 0.1069, 0.6852], ["Y", 0.4258, 0.2694, 0.8087], ["Y", 0.3663, 0.4367, 0.5468], ["Y", 0.923, 0.7048, 0.6165], ["O", 0.3658, 0.6338, 0.6653], ["Y", 0.8894, 0.9159, 0.9363], ["O", 0.8102, 0.759, 0.4932], ["O", 0.3593, 0.8696, 0.9905], ["Y", 0.4147, 0.9518, 0.8322], ["Y", 0.2183, 0.5431, 0.8034], ["O", 0.7348, 0.6846, 0.5915], ["Y", 0.9819, 0.3783, 0.8365], ["O", 0.1213, 0.9569, 0.7486], ["Y", 0.7185, 0.8395, 0.5512], ["O", 0.6834, 0.0757, 0.67], ["O", 0.8897, 0.268, 0.7892], ["O", 0.4855, 0.3211, 0.6573], ["Y", 0.4121, 0.4715, 0.6934], ["O", 0.9016, 0.3813, 0.467], ["O", 0.2716, 0.4911, 0.945], ["O", 0.5989, 0.3039, 0.7779], ["O", 0.3331, 0.9021, 0.6907], ["Y", 0.0706, 0.5702, 0.7091], ["O", 0.3984, 0.0207, 0.9029], ["O", 0.3786, 0.8732, 0.4697], ["Y", 0.556, 0.1291, 0.5545], ["Y", 0.0657, 0.3061, 0.6292], ["Al", 0.9059, 0.9133, 0.8482], ["O", 0.8555, 0.5105, 0.86], ["O", 0.1476, 0.1871, 0.7319], ["O", 0.5892, 0.0507, 0.8413], ["O", 0.2264, 0.9355, 0.8592], ["O", 0.9788, 0.0076, 0.884], ["Y", 0.0456, 0.9803, 0.5821], ["Al", 0.2278, 0.3159, 0.7207], ["O", 0.8711, 0.9329, 0.7015], ["Y", 0.5875, 0.5206, 0.8056], ["O", 0.4748, 0.7997, 0.8703], ["Y", 0.6675, 0.8951, 0.7947], ["O", 0.3984, 0.8237, 0.6104], ["O", 0.2163, 0.7257, 0.4916], ["O", 0.3382, 0.101, 0.7993], ["O", 0.5767, 0.5272, 0.8804], ["Al", 0.7586, 0.0867, 0.6211], ["O", 0.2024, 0.7213, 0.8921], ["O", 0.9111, 0.0813, 0.6245], ["O", 0.0664, 0.1922, 0.8474], ["O", 0.3741, 0.286, 0.7397], ["O", 0.6058, 0.1233, 0.9775], ["O", 0.6469, 0.6117, 0.4615], ["Y", 0.2343, 0.7844, 0.6463], ["O", 0.1374, 0.4814, 0.8614], ["O", 0.2389, 0.3402, 0.666], ["O", 0.5224, 0.506, 0.582], ["O", 0.6801, 0.0712, 0.7543], ["O", 0.3891, 0.4584, 0.8253], ["O", 0.8664, 0.6744, 0.6829], ["O", 0.1478, 0.129, 0.628], ["Y", 0.7187, 0.1886, 0.8163], ["O", 0.4337, 0.2737, 0.5681], ["Y", 0.8664, 0.6393, 0.8029], ["O", 0.0, 0.7938, 0.8385], ["O", 0.722, 0.5522, 0.9507], ["Y", 0.6376, 0.3892, 0.6243], ["O", 0.5454, 0.7408, 0.5447], ["O", 0.0188, 0.5085, 0.7831], ["O", 0.8551, 0.3663, 0.9668], ["O", 0.7582, 0.5175, 0.7624], ["O", 0.8764, 0.1193, 0.9449], ["O", 0.8427, 0.2566, 0.8735], ["O", 0.7481, 0.2334, 0.5062], ["Al", 0.8811, 0.7919, 0.7191], ["Y", 0.1039, 0.584, 0.9166], ["Y", 0.3479, 0.7921, 0.5443], ["O", 0.4385, 0.057, 0.5981], ["O", 0.2945, 0.6163, 0.5717], ["Y", 0.0499, 0.4213, 0.526], ["O", 0.4972, 0.3103, 0.9496], ["O", 0.7648, 0.774, 0.7543], ["O", 0.9568, 0.2947, 0.5648], ["O", 0.0284, 0.5998, 0.5634], ["Y", 0.7333, 0.4114, 0.8994], ["O", 0.2218, 0.4642, 0.7389], ["O", 0.226, 0.3536, 0.4966], ["Al", 0.1327, 0.8034, 0.7559], ["O", 0.1965, 0.0055, 0.9518], ["O", 0.1237, 0.1468, 0.4705], ["O", 0.1076, 0.6221, 0.641], ["O", 0.8575, 0.0022, 0.8071], ["Y", 0.6792, 0.633, 0.711], ["O", 0.0142, 0.9525, 0.5019], ["O", 0.1682, 0.8402, 0.5666], ["Y", 0.2175, 0.113, 0.891], ["Y", 0.5691, 0.2203, 0.712], ["Y", 0.0323, 0.0373, 0.6801], ["Y", 0.632, 0.7139, 0.8933], ["Y", 0.5161, 0.6716, 0.6203], ["O", 0.0564, 0.876, 0.6436], ["O", 0.2099, 0.7458, 0.8013], ["O", 0.5008, 0.7315, 0.9507], ["Y", 0.0311, 0.7524, 0.5168], ["O", 0.7152, 0.2151, 0.5918], ["O", 0.9914, 0.4052, 0.6833], ["O", 0.9949, 0.7349, 0.75], ["O", 0.6768, 0.6899, 0.8247], ["O", 0.4895, 0.4779, 0.4953], ["Y", 0.8549, 0.3545, 0.7282], ["O", 0.1709, 0.4159, 0.5824], ["O", 0.2074, 0.7185, 0.7186], ["O", 0.5671, 0.7806, 0.6815], ["Al", 0.805, 0.2933, 0.5547], ["Y", 0.4119, 0.7542, 0.7256], ["Al", 0.152, 0.8055, 0.8488], ["O", 0.6002, 0.2944, 0.8641], ["Y", 0.4125, 0.4262, 0.8972], ["Al", 0.7818, 0.0544, 0.7131], ["O", 0.0536, 0.2415, 0.9309]]}, "definitions": "The barrier for holes is the channel's valence edge less the insulator's, and that for electrons is the insulator's conduction edge less the channel's. By our own rule, the glass's valence edge passes over one filled level for every 20 anions, which in oxides usually puts it 0.2 to 0.7 eV under the highest, and with nitrogen can put it further. Its conduction edge passes over up to as many empty levels that are spread over fewer than ten atoms.", "run_times": ["r²SCAN and HSE06 on the channel's crystal in our DFT code (8 atoms): 44 s on 16 vCPUs (Intel Xeon).", "melt, quench and vibrations of the glass with PET-MAD, 6 runs (100 atoms): 1,628 to 1,835 s each on 4 vCPUs (AMD EPYC, Intel Xeon).", "r²SCAN relaxation of the glass in our DFT code, 6 runs (100 atoms): 88 to 340 s each on 16 vCPUs (AMD EPYC, Intel Xeon).", "levels of the glass in our DFT code, once with HSE06 and twice with dielectric-dependent PBE0, 6 runs (100 atoms): 212 to 380 s each on 16 vCPUs (AMD EPYC, Intel Xeon).", "melt and quench of the insulator on the channel with PET-MAD, 10 runs (229 atoms): 599 to 1,861 s each on 16 vCPUs (AMD EPYC, Intel Xeon).", "r²SCAN relaxation of the stack in our DFT code, 10 runs (229 atoms): 166 to 407 s each on 16 vCPUs (AMD EPYC, Intel Xeon)."]}